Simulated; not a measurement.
{"formula": "Ba3ScNp2O9", "space_group": "Cm", "property": "magnetic ground state among collinear orders", "method": {"name": "r²SCAN+U (U = 1 eV on Np)", "program": "dft", "known_error": "Our tests don't give its error for the magnetic order of a compound of Np or Pu, and it can choose the wrong order, or give one to a crystal that really has none."}, "notes": ["The moments are spins alone, and a site's is that within a sphere whose radius is about 0.4 of its atom's shortest bond.", "A label such as Np1 counts that element's sites, in the structure's order.", "The values with spin–orbit coupling rest on a further run, with no atom moved and the spins started along c. All the others leave it out. A small change in an actinide's spin doesn't show that the coupling matters little.", "The moments on neptunium are the spins alone, without the orbital moment, which opposes the spin and is usually as large or larger. The real moments on neptunium, and their order, may be quite different, or they may vanish.", "With spin–orbit coupling a gap in r²SCAN+U is usually too narrow, so it needn't be nearer the real one than the gap without.", "With a U, an order of the f orbitals can distort a crystal far more than it really does."], "caution": "Some of these results are doubtful; see the notes after them.", "values": {"magnetic_order": "antiferromagnetic", "kind_of_order_is_decided_in_this_method": true, "net_moment_μB_per_formula_unit": 0.0, "site_moments_μB": {"Np1": [2.53, -2.53], "Np2": [1.79, -1.79], "O1": [0.06, -0.06], "O2": [0.06, -0.06]}, "with_spin_orbit": {"sizes_of_spin_moments_μB": {"Np": {"from": 1.66, "to": 2.39}}}, "without_it_on_the_same_k_points": {"sizes_of_spin_moments_μB": {"Np": {"from": 1.79, "to": 2.53}}}, "list_of_orders": [{"order": "the ground state's order (spins opposed in none of the Np1–Np2 pairs at 4.36 Å, all at 4.39 Å, none at 6.00 Å and all at 6.02 Å)", "energy_meV_per_magnetic_atom": -1.9}, {"order": "spins opposed in all of the Np1–Np2 pairs at 4.36 Å, all at 4.39 Å, none at 6.00 Å and none at 6.02 Å", "energy_meV_per_magnetic_atom": -1.3}, {"order": "spins opposed in all of the Np1–Np2 pairs at 4.36 Å, all at 4.39 Å, all at 6.00 Å and all at 6.02 Å", "energy_meV_per_magnetic_atom": -1.0}, {"order": "spins opposed in none of the Np1–Np2 pairs at 4.36 Å, half at 4.39 Å, half at 6.00 Å and none at 6.02 Å", "energy_meV_per_magnetic_atom": -0.9}, {"order": "parallel spins", "energy_meV_per_magnetic_atom": 0}]}, "structure": {"cell": {"a": 10.553, "b": 6.076, "c": 7.491, "beta": 90.41}, "sites": [["Ba", "2a", 0, 0, 0], ["Ba", "2a", 0.3306, 0, 0.3097], ["Ba", "2a", 0.6643, 0, 0.655], ["Sc", "2a", 0.6637, 0, 0.1571], ["Np", "2a", 0.0009, 0, 0.4801], ["Np", "2a", 0.3328, 0, 0.8293], ["O", "2a", 0.1872, 0, 0.6349], ["O", "2a", 0.4855, 0, 0.006], ["O", "2a", 0.8268, 0, 0.3141], ["O", "4b", 0.0829, 0.2549, 0.3129], ["O", "4b", 0.2354, 0.2514, 0.9783], ["O", "4b", 0.432, 0.2459, 0.6744]], "relaxed_in": "r²SCAN+U (U = 1 eV on Np)", "starting_structure": "a calculated one from the Alexandria database"}, "ground_state": {"method": "r²SCAN+U", "program": "dft", "energy_above_hull_meV_per_atom": 23}, "notes_on_the_results": {"notes": ["By their coarse meshes of k-points, the list's energies can be several meV off.", "The crystal's relaxation began in space group P-3m1 with 15 atoms in the primitive cell, and didn't keep that symmetry.", "Spins are parallel out to 4.36 Å, and opposed in all of the Np1–Np2 pairs at 4.39 Å and in none at 6.00 Å. The pairs that O bridges at over 140° are Np–O–Np at 4.36 Å (167°), all parallel; and Np–O–Np at 4.39 Å (169°), all opposed.", "This is the lowest state found from 13 collinear starts. The list's distances and energies, per Np, are from rougher runs with fewer k-points, on the structure relaxed from parallel spins. With the full k-points, and relaxed only where that promised a gain, this state lies 1.8 meV per Np below parallel spins. Relaxing this order promised next to no gain, so its structure is the one to which the parallel start relaxed. The list leaves out further states, from −0.9 up.", "The electrons with a U may settle in several states, and this is the lowest that a search found in this cell. The orbitals with a U have less symmetry than the starting structure, and the atoms were free to follow. A run that starts from free atoms' orbitals, with high parallel spins, ends instead in a metal. That lies 21 meV per atom above the lowest state that a search of the orbitals finds, with both on a starting guess that a learned potential had relaxed and DFT hadn't."]}}